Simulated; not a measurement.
{"formula": "RbCO3", "space_group": "C2/c", "property": "relaxed structure and formation energy", "method": {"name": "r²SCAN", "program": "dft", "known_error": "On oxides and halides in our tests, it missed measured formation enthalpies by 0.07 eV per atom and volumes by 1% on average. Its competing phases and elements may have used one too. Put on one zero, their energies agreed within 0.13 meV per atom in nine of ten, but about one magnetic run in fifty ended in another state."}, "notes": ["The hull is built from a list of measured and predicted phases of these elements, in the same method. Most of those were relaxed by a learned potential and then loosely by DFT, which in a few left the potential's cell as it was.", "A label such as Rb1 counts that element's sites, in the structure's order.", "The formation energy is relative to bcc Rb, graphite and O₂ molecules.", "The gap in r²SCAN is typically 20 to 30% too narrow, by our tests."], "structure": {"cell": {"a": 9.601, "b": 10.605, "c": 7.598, "beta": 127.06}, "sites": [["Rb", "4e", 0, 0.1599, 0.25], ["Rb", "4e", 0, 0.7629, 0.25], ["C", "8f", 0.2042, 0.4741, 0.2671], ["O", "8f", 0.0652, 0.4574, 0.5879], ["O", "8f", 0.1932, 0.0497, 0.0835], ["O", "8f", 0.2091, 0.3579, 0.2567]], "relaxed_in": "r²SCAN", "before_relaxation": {"source": "a measured one from the Crystallography Open Database", "space_group": "P2_1/c", "cell": {"a": 7.913, "b": 10.512, "c": 7.556, "beta": 102}, "sites": [["Rb", "4e", 0.2454, 0.012, 0.0071], ["Rb", "4e", 0.2498, 0.0874, 0.497], ["C", "4e", 0.038, 0.733, 0.8157], ["C", "4e", 0.439, 0.725, 0.1937], ["O", "4e", 0.022, 0.613, 0.8108], ["O", "4e", 0.069, 0.196, 0.1395], ["O", "4e", 0.175, 0.709, 0.2728], ["O", "4e", 0.305, 0.707, 0.7198], ["O", "4e", 0.445, 0.606, 0.2156], ["O", "4e", 0.447, 0.214, 0.8518]]}}, "values": {"formation_energy_eV_per_atom": -1.537, "energy_above_hull_meV_per_atom": 45, "cohesive_energy_eV_per_atom": 4.91, "band_gap_eV": 5.19, "gap_is_direct": true, "least_direct_gap_eV": 5.19, "density_g_per_cm3": 3.13, "volume_Å3_per_atom": 15.44, "magnetic_order": "none", "dimensions_of_bonding": 3, "is_polar": false, "nearest_neighbours_Å": {"C–O": 1.24, "Rb–O": 2.85}, "neighbours": {"Rb1": "8 O (2 at 2.88, 2 at 3.02 and 4 at 3.04 Å)", "Rb2": "10 O at 2.85 to 3.34 Å [2 more O at 3.94 Å]", "C": "3 O (1 at 1.24, 1 at 1.25 and 1 at 1.40 Å, the nearest two 131° apart)", "O1": "1 C at 1.40 Å, 1 O at 1.47 Å (C–O–O 111°) and 1 Rb at 2.88 Å", "O2": "1 C at 1.25 Å and 4 Rb at 2.85 to 3.30 Å", "O3": "1 C at 1.24 Å and 4 Rb at 2.88 to 3.34 Å"}, "shortest_distances_of_other_pairs_Å": {"Rb–C": 3.31, "Rb–Rb": 3.89}, "lowest_mixture_of_other_formulas": [{"formula": "Rb2C2O5", "space_group": "P2_1", "share_of_atoms": 0.9, "formation_energy_eV_per_atom": -1.755, "structure_is_from": "our own calculations"}, {"formula": "O2", "space_group": "C2/m", "share_of_atoms": 0.1, "formation_energy_eV_per_atom": -0.028, "structure_is_from": "the Materials Project"}], "energy_above_that_mixture_meV_per_atom": 45}, "measured": ["Measured at an unlisted temperature, in space group P2_1/c: a = 7.913 Å, b = 10.512 Å, c = 7.556 Å and β = 102.00° (Dinnebier et al., Chemistry - A European Journal 9, 4391, 2003; COD 1536437). The relaxed volume is 0.4% larger. The relaxed crystal is more symmetric than the measured one: its cell's shape differs by strains of up to 1.7%, and its atoms are displaced by up to 0.20 Å. The measured crystal has twice as many atoms in its primitive cell.", "Measured on RbCO3 (P21/c): volume 15.37 Å³/atom (diffraction)."], "notes_on_the_results": {"notes": ["DFT reaches this structure both by itself and after a learned potential has taken the relaxation's first steps. No distortion of lower symmetry was looked for, except any that an order of spins or orbitals brings, so the crystal may be unstable against one.", "The crystal's relaxation began in space group P2_1/c with 40 atoms in the primitive cell, and ended within 0.03 Å of the higher symmetry of space group C2/c.", "Another structure of this formula, a measured one (COD 1536437) in space group P2_1/c, is level with the crystal, and has nearly the same volume.", "No moments survive from a start with parallel spins.", "The band gap is direct, at the zone-boundary point k = (0.5, 0.5, 0). Here k is in the reciprocal axes of the conventional cell."]}, "run_times": {"relaxation_and_ground_state": ["The learned potential PET-MAD, first guess at the structure, which DFT may not use (40 atoms): 29 s on 4 vCPUs (AMD EPYC).", "r²SCAN single point, 3 runs: from 9 s (20 atoms, 128 k-points) to 12 s (40 atoms, 16 k-points, spin-polarised) on 16 vCPUs (AMD EPYC), summing to 33 s.", "r²SCAN single point (20 atoms, 32 k-points, spin-polarised): 12 s on 4 vCPUs (AMD EPYC).", "r²SCAN relaxation, 5 runs: from 6 s (20 atoms, 32 k-points, 2 steps) to 23 s (40 atoms, 60 k-points, 2 steps) on 16 vCPUs (AMD EPYC), summing to 83 s.", "r²SCAN single point with band energies, 3 runs (20 atoms, 32 k-points): from 7 s (bands at 26 k-points) to 10 s (bands at 82 k-points) on 16 vCPUs (AMD EPYC), summing to 25 s.", "Together these used 40 vCPU-minutes."]}}